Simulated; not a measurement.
{"material": "amorphous Nb₀.₉Ga₀.₁O₂.₄ on monolayer WS₂", "family": "amorphous insulators on monolayer channels", "design": {"channel": "WS2", "host": "Nb", "guest": "Ga", "share": 0.1, "nitrogen": 0}, "what": "one periodic stack of amorphous Nb₀.₉Ga₀.₁O₂.₄ and monolayer WS₂, with two interfaces", "formula": "Ga3Nb29W12H8O81S24", "method": "A stack is periodic, with one perfect trigonal prismatic sheet of 12 formula units between the two faces of a film of the insulator. The film was melted and quenched alone by the learned potential PET-MAD, with every mass set to 25 u, and four hydrogens on each face, which extra anions balance (two H₂O in an oxide). Restraints kept it within 21 Å, the anions apart, and each hydrogen on an anion near its face. That potential, with D3's dispersion, laid the sheet on the film and set the stack's height. Then r²SCAN+rVV10 relaxed its atoms for up to about eight steps at Γ, and r²SCAN at one other k-point lined up the sheet and the film's middle by the potentials at their atoms. The insulator's edges are medians over 6 cells of the glass alone, which PET-MAD quenched and r²SCAN relaxed. They are from PBE0 with 1/ε∞ of exact exchange, in one snapshot of PET-MAD's zero-point and 300 K vibrations. The sheet is cut from the 2H crystal, as r²SCAN+rVV10 relaxes that. Its edges are the free sheet's in HSE06, each moved as spin–orbit coupling moves r²SCAN's. The code is our DFT code, but for the crystal, the spin–orbit shifts and the glass's ε∞, which are VASP's.", "check_against_measurements": {"summary": "This method failed its check, against 20 barriers for holes by photoemission on MoS₂ and WS₂ of one or more layers. A change of insulator was 1.31 eV off (root mean square), where 0.5 was allowed and predicting no change gives 1.28. The values were 1.0 eV off, and the worst, one each of TiO₂ and ZnO, 2.5 eV. Three changes of channel on silica were 0.95 eV off, against 0.57. Six conduction edges by internal photoemission were from 0.4 eV too low to 1.4 eV too high. These figures are from before hydrogen was tethered to the anions in the melt. The channel's gap, which the barrier for electrons subtracts, is unchecked, as are the density, the permittivity and the bonds.", "properties": {}}, "caveats": ["The barriers rest on the dipoles of the film's faces, which the potential and the assumed amount of hydrogen set, and the standard errors leave that out. The potential feels no long-range field, and nothing keeps a film unpolarised. So a stack's barriers are for the film's middle, between faces whose own can differ by 2 eV. An insulator that is grown on a sheet may meet it quite differently, and its screening of the sheet's gap isn't included.", "A stack has a gap if r²SCAN gives it over 0.3 eV at its one k-point. The others are averaged in, and the mean is unsound if they are the majority.", "By our own rule, a cell is partly crystallised if its cations' strongest Bragg peak is over half a perfect crystal's. Glassy ones have 0.15 to 0.4 of it, and some lie between.", "The hybrid's gaps of these glasses can miss those of real films by about 2 eV either way. Silica's is 9.9 eV against a measured 8.9 (Afanas'ev and Stesmans, 2000).", "The quick quench leaves defects in some films, such as molecules of water, or silicon with under four anions."], "this_stack": {"electron_barrier_ev": -0.234, "hole_barrier_ev": 3.552, "r2scan_gap_at_one_k_point_ev": 1.175}, "mean_of_all_stacks": {"electron_barrier_ev": -0.02, "hole_barrier_ev": 3.338, "percent_with_a_gap": 100.0}, "partly_crystallised": false, "strongest_bragg_peak_of_the_cations": 0.265, "closest_pair_across_without_hydrogen": {"atoms": "S–O", "angstrom": 2.82}, "hydrogens_on_no_anion": 0, "oxygens_with_two_or_more_hydrogens": 2, "quench_ps": 14.1, "structure_from_learned_potential": {"lattice_angstrom": [[10.97, 0.0, 0.0], [-5.485, 9.5, 0.0], [0.0, 0.0, 24.432]], "sites_fractional": [["W", 0.1936, 0.6589, 0.067], ["S", 0.8614, 0.3265, 0.0018], ["S", 0.86, 0.3248, 0.1295], ["W", 0.3605, 0.9924, 0.0666], ["S", 0.0278, 0.6607, 0.0034], ["S", 0.0264, 0.6586, 0.131], ["W", 0.1936, 0.159, 0.0667], ["S", 0.8612, 0.8254, 0.0022], ["S", 0.8595, 0.8256, 0.1303], ["W", 0.3609, 0.4919, 0.0669], ["S", 0.028, 0.1594, 0.0023], ["S", 0.0264, 0.159, 0.1303], ["W", 0.5273, 0.8258, 0.0663], ["S", 0.1956, 0.4925, 0.0036], ["S", 0.1933, 0.4917, 0.1308], ["W", 0.5255, 0.3246, 0.0659], ["S", 0.1934, 0.992, 0.0029], ["S", 0.194, 0.9929, 0.1305], ["W", 0.6938, 0.6597, 0.0658], ["S", 0.359, 0.325, 0.0025], ["S", 0.3607, 0.326, 0.1303], ["W", 0.8604, 0.9922, 0.0659], ["S", 0.5259, 0.6582, 0.0024], ["S", 0.5284, 0.6599, 0.1302], ["W", 0.6939, 0.1589, 0.0656], ["S", 0.3593, 0.8246, 0.0028], ["S", 0.3612, 0.8266, 0.1307], ["W", 0.8616, 0.4924, 0.0661], ["S", 0.5261, 0.1582, 0.002], ["S", 0.5281, 0.1601, 0.1294], ["W", 0.0267, 0.8257, 0.067], ["S", 0.6936, 0.492, 0.0021], ["S", 0.6937, 0.4917, 0.1287], ["W", 0.027, 0.3253, 0.0662], ["S", 0.6931, 0.9916, 0.0018], ["S", 0.6944, 0.993, 0.1295], ["O", 0.2395, 0.5181, 0.8042], ["Nb", 0.3322, 0.304, 0.7037], ["Nb", 0.1611, 0.9359, 0.6465], ["O", 0.3991, 0.448, 0.8846], ["O", 0.3306, 0.4686, 0.6705], ["O", 0.7263, 0.8844, 0.5588], ["O", 0.0787, 0.9701, 0.7102], ["Nb", 0.0654, 0.4642, 0.8482], ["O", 0.6756, 0.5643, 0.2482], ["O", 0.7663, 0.0799, 0.7927], ["O", 0.0861, 0.3787, 0.324], ["O", 0.4238, 0.7525, 0.54], ["O", 0.3667, 0.1738, 0.2292], ["O", 0.2647, 0.9145, 0.7942], ["O", 0.5821, 0.1956, 0.428], ["Nb", 0.8999, 0.8048, 0.7414], ["Nb", 0.7622, 0.45, 0.302], ["O", 0.4775, 0.7734, 0.7789], ["O", 0.116, 0.6451, 0.3805], ["O", 0.5692, 0.0137, 0.5026], ["O", 0.5093, 0.4022, 0.4503], ["O", 0.0121, 0.8905, 0.8046], ["O", 0.8494, 0.4327, 0.4911], ["O", 0.3554, 0.0227, 0.6486], ["O", 0.411, 0.456, 0.7665], ["Nb", 0.2, 0.0492, 0.7882], ["O", 0.8523, 0.4105, 0.3648], ["Nb", 0.8409, 0.751, 0.4474], ["O", 0.1334, 0.7648, 0.6018], ["O", 0.7746, 0.8624, 0.7586], ["Nb", 0.2017, 0.1851, 0.5641], ["Nb", 0.2489, 0.0784, 0.2806], ["Nb", 0.6851, 0.7929, 0.6279], ["O", 0.6009, 0.252, 0.3144], ["O", 0.1212, 0.1428, 0.2845], ["O", 0.3352, 0.967, 0.3188], ["O", 0.2229, 0.5994, 0.6013], ["Nb", 0.8401, 0.4549, 0.7635], ["O", 0.0494, 0.7408, 0.6917], ["O", 0.3967, 0.3474, 0.573], ["O", 0.5342, 0.7334, 0.6885], ["Nb", 0.5494, 0.468, 0.5212], ["O", 0.8308, 0.2177, 0.541], ["O", 0.393, 0.5102, 0.3516], ["Nb", 0.7027, 0.9236, 0.3702], ["O", 0.2288, 0.6299, 0.7066], ["O", 0.1246, 0.6366, 0.4878], ["O", 0.1011, 0.9827, 0.5831], ["O", 0.3343, 0.012, 0.4244], ["O", 0.3917, 0.5547, 0.2512], ["Nb", 0.3693, 0.6023, 0.7392], ["O", 0.7199, 0.9652, 0.665], ["O", 0.7156, 0.5094, 0.565], ["O", 0.3487, 0.1981, 0.3573], ["O", 0.8646, 0.3574, 0.8245], ["O", 0.8025, 0.3998, 0.2412], ["O", 0.5787, 0.9927, 0.3609], ["O", 0.0184, 0.9003, 0.4719], ["Nb", 0.1664, 0.0375, 0.4277], ["O", 0.04, 0.6055, 0.8006], ["Nb", 0.6283, 0.9169, 0.734], ["O", 0.828, 0.7786, 0.66], ["O", 0.2393, 0.6822, 0.288], ["O", 0.6231, 0.7922, 0.3072], ["O", 0.6718, 0.3034, 0.7426], ["Nb", 0.2761, 0.3533, 0.8355], ["Nb", 0.5388, 0.1839, 0.6829], ["O", 0.1821, 0.2175, 0.7589], ["Nb", 0.4615, 0.1068, 0.4887], ["O", 0.5462, 0.6134, 0.5981], ["O", 0.2237, 0.178, 0.646], ["Nb", 0.9178, 0.1825, 0.486], ["O", 0.9464, 0.4534, 0.7057], ["O", 0.0404, 0.1348, 0.5176], ["Nb", 0.5486, 0.6028, 0.2935], ["O", 0.5074, 0.3392, 0.6736], ["Nb", 0.5951, 0.8598, 0.4994], ["O", 0.7938, 0.8065, 0.3848], ["Nb", 0.7795, 0.3777, 0.5604], ["Ga", 0.0463, 0.2019, 0.3372], ["Ga", 0.2512, 0.5184, 0.3052], ["O", 0.3951, 0.5181, 0.5113], ["O", 0.0939, 0.5518, 0.9091], ["Nb", 0.3375, 0.5131, 0.5832], ["Nb", 0.9735, 0.5003, 0.4227], ["O", 0.9406, 0.4824, 0.6033], ["O", 0.8786, 0.6187, 0.426], ["O", 0.9325, 0.6445, 0.3059], ["O", 0.0941, 0.3073, 0.8648], ["O", 0.3672, 0.1538, 0.7407], ["O", 0.8053, 0.6092, 0.7606], ["O", 0.0068, 0.3458, 0.4427], ["O", 0.5613, 0.2719, 0.5301], ["O", 0.0999, 0.9048, 0.3671], ["O", 0.5462, 0.0278, 0.7249], ["O", 0.2838, 0.1451, 0.4964], ["O", 0.6809, 0.6719, 0.4925], ["O", 0.785, 0.0107, 0.4509], ["O", 0.1664, 0.3385, 0.5795], ["O", 0.5563, 0.7945, 0.4292], ["O", 0.6118, 0.4959, 0.3409], ["Ga", 0.4463, 0.3836, 0.3804], ["O", 0.3172, 0.9306, 0.5269], ["Nb", 0.4917, 0.1041, 0.3603], ["O", 0.6626, 0.2351, 0.627], ["O", 0.8554, 0.0753, 0.3407], ["Nb", 0.0803, 0.6027, 0.6571], ["O", 0.5927, 0.0455, 0.2363], ["O", 0.1319, 0.882, 0.2564], ["O", 0.1012, 0.1551, 0.4043], ["O", 0.2558, 0.1624, 0.8502], ["Nb", 0.1172, 0.7715, 0.32], ["Nb", 0.2387, 0.7425, 0.5412], ["H", 0.3097, 0.7396, 0.2612], ["H", 0.6811, 0.0635, 0.2514], ["H", 0.6861, 0.5586, 0.2088], ["H", 0.5956, 0.1346, 0.2397], ["H", 0.1107, 0.7042, 0.7955], ["H", 0.3553, 0.9339, 0.7804], ["H", 0.8455, 0.0727, 0.8058], ["H", 0.7818, 0.1736, 0.803]]}, "structure_after_r2scan": {"lattice_angstrom": [[10.97, 0.0, 0.0], [-5.485, 9.5, 0.0], [0.0, 0.0, 24.432]], "sites_fractional": [["W", 0.2404, 0.6818, 0.0688], ["S", 0.9072, 0.3478, 0.0043], ["S", 0.9087, 0.3489, 0.1329], ["W", 0.407, 0.0148, 0.0692], ["S", 0.0746, 0.6842, 0.0051], ["S", 0.0741, 0.6818, 0.1335], ["W", 0.241, 0.182, 0.0692], ["S", 0.9079, 0.8495, 0.0045], ["S", 0.9067, 0.8486, 0.1334], ["W", 0.4075, 0.515, 0.069], ["S", 0.0744, 0.1813, 0.0046], ["S", 0.0742, 0.1822, 0.1333], ["W", 0.5738, 0.8486, 0.0693], ["S", 0.2418, 0.5153, 0.0047], ["S", 0.2397, 0.5145, 0.1329], ["W", 0.5728, 0.3478, 0.0688], ["S", 0.2406, 0.015, 0.0049], ["S", 0.24, 0.0144, 0.1331], ["W", 0.7409, 0.6831, 0.0683], ["S", 0.4069, 0.3482, 0.0046], ["S", 0.4073, 0.349, 0.1334], ["W", 0.9075, 0.0154, 0.0691], ["S", 0.5734, 0.6822, 0.0046], ["S", 0.5745, 0.682, 0.1333], ["W", 0.7409, 0.1822, 0.069], ["S", 0.4074, 0.8484, 0.0048], ["S", 0.4066, 0.8478, 0.1335], ["W", 0.9091, 0.5155, 0.0685], ["S", 0.5735, 0.1813, 0.0048], ["S", 0.5739, 0.182, 0.1333], ["W", 0.0735, 0.8486, 0.0693], ["S", 0.7408, 0.5151, 0.0045], ["S", 0.7418, 0.5158, 0.1313], ["W", 0.0742, 0.3482, 0.0685], ["S", 0.7405, 0.0151, 0.005], ["S", 0.7409, 0.0158, 0.1334], ["O", 0.2251, 0.5195, 0.8013], ["Nb", 0.3182, 0.3086, 0.6994], ["Nb", 0.1407, 0.9189, 0.642], ["O", 0.3905, 0.4509, 0.8782], ["O", 0.3199, 0.4834, 0.6649], ["O", 0.7084, 0.8768, 0.5558], ["O", 0.0711, 0.9702, 0.7043], ["Nb", 0.0553, 0.4658, 0.8481], ["O", 0.6559, 0.5359, 0.2464], ["O", 0.7577, 0.0813, 0.7912], ["O", 0.0676, 0.374, 0.3324], ["O", 0.3974, 0.7297, 0.5491], ["O", 0.3659, 0.173, 0.2395], ["O", 0.2524, 0.9165, 0.7864], ["O", 0.6014, 0.1649, 0.4277], ["Nb", 0.8863, 0.8033, 0.7369], ["Nb", 0.7452, 0.441, 0.3035], ["O", 0.4677, 0.7745, 0.7778], ["O", 0.1062, 0.6304, 0.3804], ["O", 0.5418, 0.9449, 0.4943], ["O", 0.5068, 0.3922, 0.4483], ["O", 0.9987, 0.8948, 0.7996], ["O", 0.8506, 0.4236, 0.4937], ["O", 0.3327, 0.0147, 0.6487], ["O", 0.3946, 0.4598, 0.7597], ["Nb", 0.1865, 0.0499, 0.7839], ["O", 0.8363, 0.408, 0.3691], ["Nb", 0.8546, 0.7598, 0.4432], ["O", 0.096, 0.7463, 0.5976], ["O", 0.7576, 0.8579, 0.7538], ["Nb", 0.1859, 0.1973, 0.5589], ["Nb", 0.2329, 0.075, 0.2853], ["Nb", 0.6768, 0.8029, 0.6261], ["O", 0.5817, 0.2569, 0.3277], ["O", 0.1117, 0.1478, 0.2867], ["O", 0.3165, 0.9567, 0.324], ["O", 0.2023, 0.5989, 0.606], ["Nb", 0.8242, 0.4537, 0.7655], ["O", 0.0227, 0.7288, 0.6904], ["O", 0.3899, 0.3613, 0.5654], ["O", 0.5146, 0.7458, 0.6839], ["Nb", 0.5462, 0.4647, 0.5177], ["O", 0.768, 0.179, 0.5329], ["O", 0.3744, 0.4926, 0.3485], ["Nb", 0.6917, 0.8965, 0.3664], ["O", 0.21, 0.6347, 0.7075], ["O", 0.1246, 0.6226, 0.4875], ["O", 0.1007, 0.9969, 0.5833], ["O", 0.3456, 0.0206, 0.4268], ["O", 0.3654, 0.5376, 0.2505], ["Nb", 0.3535, 0.6098, 0.7365], ["O", 0.7105, 0.9752, 0.6643], ["O", 0.7027, 0.4943, 0.561], ["O", 0.3202, 0.1838, 0.3623], ["O", 0.8503, 0.3568, 0.8251], ["O", 0.7792, 0.3686, 0.2477], ["O", 0.5578, 0.956, 0.3637], ["O", 0.0195, 0.9082, 0.4742], ["Nb", 0.1689, 0.0434, 0.4272], ["O", 0.0209, 0.6065, 0.8028], ["Nb", 0.6164, 0.9207, 0.7324], ["O", 0.825, 0.7905, 0.6557], ["O", 0.2251, 0.6726, 0.288], ["O", 0.6105, 0.7723, 0.3019], ["O", 0.6537, 0.3082, 0.7413], ["Nb", 0.2631, 0.3536, 0.8313], ["Nb", 0.5217, 0.1829, 0.6835], ["O", 0.1676, 0.2173, 0.7548], ["Nb", 0.4826, 0.0766, 0.4876], ["O", 0.546, 0.6186, 0.6], ["O", 0.2033, 0.2143, 0.6396], ["Nb", 0.8713, 0.1412, 0.4843], ["O", 0.9317, 0.4448, 0.7096], ["O", 0.0026, 0.1314, 0.5277], ["Nb", 0.5281, 0.5823, 0.2881], ["O", 0.4881, 0.3366, 0.6669], ["Nb", 0.5638, 0.7783, 0.4946], ["O", 0.7917, 0.7874, 0.3774], ["Nb", 0.7617, 0.356, 0.5585], ["Ga", 0.0266, 0.1943, 0.3401], ["Ga", 0.2317, 0.5062, 0.3067], ["O", 0.4354, 0.5647, 0.506], ["O", 0.0939, 0.5526, 0.9089], ["Nb", 0.3373, 0.534, 0.5847], ["Nb", 0.9669, 0.4852, 0.423], ["O", 0.9184, 0.4568, 0.6059], ["O", 0.89, 0.6198, 0.4339], ["O", 0.9219, 0.6304, 0.3062], ["O", 0.0833, 0.3075, 0.8619], ["O", 0.3538, 0.1609, 0.736], ["O", 0.7923, 0.6111, 0.7585], ["O", 0.9629, 0.3022, 0.4419], ["O", 0.5516, 0.2432, 0.529], ["O", 0.0852, 0.8856, 0.3741], ["O", 0.5287, 0.0281, 0.726], ["O", 0.2548, 0.155, 0.4939], ["O", 0.6916, 0.6774, 0.4895], ["O", 0.7705, 0.9613, 0.4479], ["O", 0.1764, 0.374, 0.5591], ["O", 0.5393, 0.7516, 0.4216], ["O", 0.5968, 0.4942, 0.3409], ["Ga", 0.4342, 0.3725, 0.3792], ["O", 0.3051, 0.9259, 0.5266], ["Nb", 0.4882, 0.0816, 0.3592], ["O", 0.645, 0.2243, 0.6285], ["O", 0.837, 0.06, 0.3401], ["Nb", 0.0535, 0.5888, 0.657], ["O", 0.5551, 0.0473, 0.2628], ["O", 0.1162, 0.8782, 0.2611], ["O", 0.0779, 0.1383, 0.4052], ["O", 0.2464, 0.1639, 0.8451], ["Nb", 0.1058, 0.7626, 0.3217], ["Nb", 0.2216, 0.7366, 0.5421], ["H", 0.2917, 0.7249, 0.2592], ["H", 0.6521, 0.0741, 0.2558], ["H", 0.6795, 0.5386, 0.2075], ["H", 0.5401, 0.1088, 0.2386], ["H", 0.0917, 0.7039, 0.7959], ["H", 0.3418, 0.9363, 0.7708], ["H", 0.8305, 0.0685, 0.8078], ["H", 0.7715, 0.1733, 0.8031]]}, "definitions": "The barrier for holes is the channel's valence edge less the insulator's, and that for electrons is the insulator's conduction edge less the channel's. By our own rule, the glass's valence edge passes over one filled level for every 20 anions, which in oxides usually puts it 0.2 to 0.7 eV under the highest, and with nitrogen can put it further. Its conduction edge passes over up to as many empty levels that are spread over fewer than ten atoms.", "run_times": ["r²SCAN and HSE06 on the channel in our DFT code, 2 runs (3 to 12 atoms): 22 to 28 s each on 16 vCPUs (AMD EPYC, Intel Xeon).", "melt, quench and vibrations of the glass with PET-MAD, 6 runs (102 atoms): 2,081 to 2,597 s each on 4 vCPUs (AMD EPYC).", "r²SCAN relaxation of the glass in our DFT code, 6 runs (102 atoms): 242 to 1,016 s each on 16 vCPUs (AMD EPYC, Intel Xeon).", "levels of the glass in our DFT code, once with HSE06 and twice with dielectric-dependent PBE0, 6 runs (102 atoms): 358 to 429 s each on 16 vCPUs (AMD EPYC).", "melt and quench of the film with PET-MAD, 16 runs (121 atoms): 772 to 2,103 s each on 4 vCPUs (AMD EPYC, Intel Xeon).", "relaxation of the sheet on the film with PET-MAD and D3, 16 runs (157 atoms): 383 to 589 s each on 4 vCPUs (AMD EPYC, Intel Xeon).", "r²SCAN+rVV10 relaxation of the stack in our DFT code, 16 runs (157 atoms): 59 to 190 s each on 16 vCPUs (AMD EPYC, Intel Xeon)."]}